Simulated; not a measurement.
{"material": "AuGa on Ga₂AsSb(110)", "family": "metallic compounds on III–V and II–VI semiconductors", "design": {"semiconductor": "Ga2AsSb", "face": "(110)", "contact": "AuGa"}, "name": "AuGa on Ga₂AsSb(110)", "semiconductor": "Ga2AsSb", "semiconductor_face": "(110)", "contact": "AuGa", "contact_structure": "relaxed from COD 9008926", "contact_space_group": "Pnma", "spin": "none, so any magnetic order is left out", "terminating_element": null, "segregated_element": null, "method": "Periodic cells of alternating semiconductor and contact, each with two interfaces and its own orientation of the contact, which takes the strain. The learned potential PET-MAD chose each cell's endings and arrangement. Our DFT code then relaxed all but the semiconductor's middle in r²SCAN (PAW, 480 eV). A barrier joins r²SCAN's Fermi level to the bulk's HSE06 band edges through the electrostatic potential in that middle, with spin–orbit coupling in the valence edge. It and the interface energy are means of the cell's two interfaces. The interface energy is against the bulk semiconductor and the strained contact, whose strain energy is the learned potential's, at the chemical potentials given, which are in the middle of any range that is left free, and against the pure element for any added atoms. That with no reservoir has each cell at the potentials that favour it least, of those that the two crystals allow with the difference between the two mixed elements held as given. A relaxation has settled once its forces are under 0.12 eV/Å and the next step promises under 0.03 eV, or once they are under 0.35 eV/Å and two steps have gained under 0.03 eV.", "check_against_measurements": {"summary": "This method failed its comparison with measurements on such contacts. Against 47 published barriers of cleanly laid contacts on III–V crystals, nearly all pure metals and two on an antimony-covered face, it was 0.30 eV off (root mean square), and 0.19 eV too low on average. The difference between two contacts on one crystal was 0.22 eV off, which is worse than the 0.17 eV of predicting none, though the difference between two semiconductors under one metal did beat that. These compounds, the ordered alloys and interface energies are unchecked. So these values are this method's, and aren't known to be a real contact's.", "properties": {}}, "notes": ["arsenic's chemical potential is against its layers as r²SCAN relaxed them, which lie much further apart than in grey arsenic", "every interface is clean and at 0 K; the search lets the outer 3 to 4 Å of each crystal mix, which for a reactive metal can take up most or all of the contact, as that may be only 11 Å thick", "the search is short and can miss the lowest arrangement, and the barriers have no image lowering or band bending", "the k-mesh is shifted to leave out the zone's centre, so states at a band's very edge aren't sampled; a negative barrier means that the Fermi level lies in the band, and its size is rough", "VASP supplied the band edges' small steps from the k-mesh to the true extrema, and the spin–orbit shift", "the two mixed elements' chemical potentials differ as the energies of formation of GaAs and GaSb do, or as nearly as the contact allows", "Ga₂AsSb is an ordered crystal, which stands for the alloy with equal parts", "a parent compound's calculated gap is 0.2 to 0.4 eV too narrow, so this crystal's is probably narrower than the real alloy's"], "electron_barrier_eV": 0.25, "hole_barrier_eV": 0.16, "hse06_band_gap_eV": 0.41, "interface_energy_J_per_m2": 0.59, "interface_energy_with_no_reservoir_J_per_m2": 0.61, "values_are": "means over the cells", "cells_without_a_result": 0, "barrier_standard_error_eV": 0.07, "barrier_standard_error_is": "from the 0.14 eV by which such a contact's cells usually scatter", "chemical_potentials_against_the_elements_eV": {"Ga": -0.2, "As": -0.63, "Sb": -0.2, "Au": -0.24}, "cells": [{"contact_face": "(010)", "contact_strains_percent": [-1.3, -4.7], "area_angstrom2": 74.0, "formula": "As18Au28Ga66Sb21", "electron_barrier_eV": 0.19, "hole_barrier_eV": 0.22, "interface_energy_J_per_m2": 0.65, "k_mesh": [4, 2, 1], "largest_force_eV_per_angstrom": 0.081, "relaxation_settled": true, "thickest_mixed_layer_angstrom": 0.0, "contact_atoms": 55, "contact_atoms_over_3.6_angstrom_from_the_semiconductors": 40, "structure_from_the_learned_potential": {"lattice_angstrom": [[0.0, 5.905, 0.0], [-12.527, 0.0, 0.0], [-3.522, -0.016, 41.118]], "species": ["Au", "Ga", "Ga", "Au", "Ga", "Ga", "Au", "Au", "Ga", "Au", "Au", "Au", "Au", "Ga", "Ga", "Ga", "Sb", "Sb", "Ga", "Sb", "Ga", "As", "As", "As", "Ga", "Ga", "Ga", "Ga", "Ga", "Ga", "Sb", "Sb", "Sb", "As", "Ga", "As", "Ga", "As", "Ga", "Ga", "Sb", "Ga", "Sb", "Ga", "Sb", "As", "Ga", "As", "Ga", "As", "Ga", "Ga", "Sb", "Ga", "Sb", "Ga", "Sb", "As", "Ga", "As", "Ga", "As", "Ga", "Ga", "Sb", "Ga", "Sb", "Ga", "Sb", "As", "As", "As", "Ga", "Ga", "Ga", "Ga", "Ga", "Ga", "Sb", "Sb", "Sb", "As", "As", "Ga", "As", "Ga", "Ga", "Ga", "Ga", "Sb", "Ga", "Sb", "Sb", "Ga", "Au", "Au", "Ga", "Au", "Au", "Ga", "Ga", "Ga", "Ga", "Au", "Au", "Ga", "Au", "Au", "Ga", "Au", "Au", "Ga", "Ga", "Ga", "Ga", "Au", "Au", "Au", "Au", "Ga", "Ga", "Ga", "Ga", "Au", "Au", "Au", "Au", "Ga", "Ga", "Ga", "Ga", "Au", "Au"], "cartesian_positions_angstrom": [[-4.436, 5.816, -15.841], [-6.815, 0.91, -15.666], [-2.683, 3.826, -15.701], [-5.07, 2.85, -15.712], [-8.949, 3.827, -15.632], [-0.687, 0.808, -15.626], [-11.488, 2.821, -15.564], [-10.732, 5.744, -15.502], [-9.765, 1.741, -13.921], [-8.119, 5.562, -13.812], [-2.287, 5.62, -13.902], [-1.375, 2.647, -13.86], [-7.366, 2.796, -13.857], [-12.252, 4.592, -13.658], [-5.484, 4.618, -13.684], [-4.266, 5.732, -11.691], [-6.256, 1.647, -11.624], [-2.057, 1.428, -11.578], [-12.476, 5.703, -11.405], [-10.473, 1.493, -11.404], [-8.304, 5.941, -11.23], [-4.182, 4.501, -9.455], [-0.018, 4.402, -9.327], [-8.315, 4.419, -9.321], [-6.216, 3.078, -9.423], [-2.139, 3.072, -9.436], [-10.434, 3.112, -9.354], [-4.172, 5.803, -7.316], [-0.017, 5.82, -7.287], [-8.332, 5.823, -7.279], [-2.104, 1.491, -7.33], [-6.244, 1.491, -7.327], [-10.436, 1.469, -7.307], [-8.351, 4.429, -5.22], [-10.439, 3.055, -5.22], [-4.176, 4.429, -5.22], [-6.264, 3.055, -5.22], [-12.527, 4.429, -5.22], [-2.088, 3.055, -5.22], [-8.351, 5.803, -3.132], [-10.439, 1.476, -3.132], [-4.176, 5.803, -3.132], [-6.264, 1.476, -3.132], [-12.527, 5.803, -3.132], [-2.088, 1.476, -3.132], [-8.351, 4.429, -1.044], [-10.439, 3.055, -1.044], [-4.176, 4.429, -1.044], [-6.264, 3.055, -1.044], [-12.527, 4.429, -1.044], [-2.088, 3.055, -1.044], [-8.351, 5.803, 1.044], [-10.439, 1.476, 1.044], [-4.176, 5.803, 1.044], [-6.264, 1.476, 1.044], [-12.527, 5.803, 1.044], [-2.088, 1.476, 1.044], [-8.351, 4.429, 3.132], [-10.439, 3.055, 3.132], [-4.176, 4.429, 3.132], [-6.264, 3.055, 3.132], [-12.527, 4.429, 3.132], [-2.088, 3.055, 3.132], [-8.351, 5.803, 5.22], [-10.439, 1.476, 5.22], [-4.176, 5.803, 5.22], [-6.264, 1.476, 5.22], [-12.527, 5.803, 5.22], [-2.088, 1.476, 5.22], [-0.005, 4.415, 7.282], [-8.347, 4.421, 7.292], [-4.182, 4.423, 7.304], [-10.436, 3.05, 7.313], [-2.096, 3.044, 7.316], [-6.264, 3.04, 7.325], [-12.519, 5.799, 9.34], [-8.355, 5.799, 9.363], [-4.197, 5.806, 9.379], [-10.438, 1.468, 9.406], [-2.098, 1.461, 9.412], [-6.272, 1.485, 9.444], [-12.506, 4.379, 11.379], [-8.367, 4.419, 11.435], [-2.115, 3.122, 11.448], [-4.19, 4.49, 11.493], [-6.262, 3.101, 11.534], [-10.413, 2.999, 11.543], [-0.078, 5.861, 13.315], [-8.281, 5.687, 13.555], [-2.134, 1.607, 13.61], [-4.232, 5.781, 13.661], [-10.422, 1.43, 13.711], [-6.317, 1.552, 13.716], [-1.657, 4.492, 15.04], [-6.899, 4.286, 15.298], [-4.065, 4.432, 15.81], [-9.359, 4.569, 15.93], [-11.848, 5.526, 15.983], [-11.09, 2.673, 16.062], [-0.984, 1.767, 16.078], [-6.482, 1.619, 16.432], [-4.299, 0.926, 17.563], [-5.828, 4.046, 17.702], [-1.846, 5.76, 17.673], [-8.588, 2.741, 17.749], [-10.359, 0.802, 17.807], [-7.907, 5.738, 17.905], [-2.549, 2.858, 17.866], [-12.54, 3.816, 17.915], [-11.839, 5.641, 19.734], [-5.551, 5.717, 19.721], [-1.103, 1.64, 19.696], [-7.248, 1.781, 19.738], [-3.064, 4.728, 19.727], [-9.344, 4.559, 19.699], [-11.095, 2.636, 19.76], [-4.783, 2.745, 19.745], [-2.428, 2.826, 21.638], [-8.734, 2.776, 21.642], [-10.445, 0.81, 21.665], [-4.133, 0.876, 21.609], [-12.496, 3.819, 21.645], [-6.216, 3.802, 21.637], [-1.653, 5.775, 21.679], [-7.937, 5.745, 21.586], [-11.887, 5.666, 23.633], [-5.55, 5.655, 23.472], [-1.091, 1.711, 23.611], [-7.246, 1.718, 23.499], [-3.06, 4.667, 23.589], [-9.406, 4.635, 23.474], [-11.105, 2.681, 23.519], [-4.752, 2.694, 23.539]]}, "structure_relaxed_in_r2scan": {"lattice_angstrom": [[0.0, 5.905, 0.0], [-12.527, 0.0, 0.0], [-3.546, -0.033, 41.078]], "species": ["Au", "Ga", "Ga", "Au", "Ga", "Ga", "Au", "Au", "Ga", "Au", "Au", "Au", "Au", "Ga", "Ga", "Ga", "Sb", "Sb", "Ga", "Sb", "Ga", "As", "As", "As", "Ga", "Ga", "Ga", "Ga", "Ga", "Ga", "Sb", "Sb", "Sb", "As", "Ga", "As", "Ga", "As", "Ga", "Ga", "Sb", "Ga", "Sb", "Ga", "Sb", "As", "Ga", "As", "Ga", "As", "Ga", "Ga", "Sb", "Ga", "Sb", "Ga", "Sb", "As", "Ga", "As", "Ga", "As", "Ga", "Ga", "Sb", "Ga", "Sb", "Ga", "Sb", "As", "As", "As", "Ga", "Ga", "Ga", "Ga", "Ga", "Ga", "Sb", "Sb", "Sb", "As", "As", "Ga", "As", "Ga", "Ga", "Ga", "Ga", "Sb", "Ga", "Sb", "Sb", "Ga", "Au", "Au", "Ga", "Au", "Au", "Ga", "Ga", "Ga", "Ga", "Au", "Au", "Ga", "Au", "Au", "Ga", "Au", "Au", "Ga", "Ga", "Ga", "Ga", "Au", "Au", "Au", "Au", "Ga", "Ga", "Ga", "Ga", "Au", "Au", "Au", "Au", "Ga", "Ga", "Ga", "Ga", "Au", "Au"], "cartesian_positions_angstrom": [[-4.436, 5.816, -15.789], [-6.81, 0.935, -15.656], [-2.681, 3.822, -15.697], [-5.062, 2.863, -15.708], [-8.95, 3.778, -15.643], [-0.652, 0.816, -15.679], [-11.462, 2.82, -15.57], [-10.752, 5.717, -15.463], [-9.772, 1.696, -13.906], [-8.122, 5.524, -13.821], [-2.212, 5.623, -13.933], [-1.359, 2.633, -13.859], [-7.377, 2.772, -13.838], [-12.204, 4.544, -13.598], [-5.521, 4.598, -13.66], [-4.298, 5.727, -11.712], [-6.251, 1.663, -11.596], [-2.081, 1.397, -11.588], [-12.482, 5.718, -11.379], [-10.495, 1.516, -11.392], [-8.304, 5.958, -11.235], [-4.19, 4.512, -9.462], [-0.032, 4.399, -9.319], [-8.327, 4.425, -9.323], [-6.226, 3.094, -9.409], [-2.151, 3.074, -9.458], [-10.441, 3.119, -9.341], [-4.171, 5.801, -7.314], [-0.026, 5.82, -7.283], [-8.337, 5.828, -7.277], [-2.108, 1.497, -7.343], [-6.245, 1.49, -7.329], [-10.442, 1.469, -7.307], [-8.351, 4.429, -5.22], [-10.439, 3.055, -5.22], [-4.176, 4.429, -5.22], [-6.264, 3.055, -5.22], [-12.527, 4.429, -5.22], [-2.088, 3.055, -5.22], [-8.351, 5.803, -3.132], [-10.439, 1.476, -3.132], [-4.176, 5.803, -3.132], [-6.264, 1.476, -3.132], [-12.527, 5.803, -3.132], [-2.088, 1.476, -3.132], [-8.351, 4.429, -1.044], [-10.439, 3.055, -1.044], [-4.176, 4.429, -1.044], [-6.264, 3.055, -1.044], [-12.527, 4.429, -1.044], [-2.088, 3.055, -1.044], [-8.351, 5.803, 1.044], [-10.439, 1.476, 1.044], [-4.176, 5.803, 1.044], [-6.264, 1.476, 1.044], [-12.527, 5.803, 1.044], [-2.088, 1.476, 1.044], [-8.351, 4.429, 3.132], [-10.439, 3.055, 3.132], [-4.176, 4.429, 3.132], [-6.264, 3.055, 3.132], [-12.527, 4.429, 3.132], [-2.088, 3.055, 3.132], [-8.351, 5.803, 5.22], [-10.439, 1.476, 5.22], [-4.176, 5.803, 5.22], [-6.264, 1.476, 5.22], [-12.527, 5.803, 5.22], [-2.088, 1.476, 5.22], [0.001, 4.424, 7.28], [-8.336, 4.432, 7.295], [-4.174, 4.433, 7.306], [-10.427, 3.062, 7.313], [-2.09, 3.053, 7.318], [-6.256, 3.049, 7.324], [-12.502, 5.824, 9.331], [-8.336, 5.819, 9.367], [-4.181, 5.826, 9.381], [-10.419, 1.488, 9.408], [-2.086, 1.484, 9.423], [-6.253, 1.508, 9.45], [-12.475, 4.42, 11.37], [-8.339, 4.461, 11.444], [-2.086, 3.164, 11.451], [-4.163, 4.554, 11.518], [-6.233, 3.137, 11.534], [-10.384, 3.024, 11.544], [-0.033, 5.875, 13.342], [-8.247, 5.708, 13.596], [-2.06, 1.699, 13.66], [-4.178, 5.877, 13.711], [-10.38, 1.457, 13.701], [-6.314, 1.633, 13.729], [-1.673, 4.416, 14.883], [-6.965, 4.114, 15.232], [-4.034, 4.509, 15.846], [-9.383, 4.554, 15.922], [-11.9, 5.477, 15.988], [-11.083, 2.636, 16.073], [-0.972, 1.726, 16.134], [-6.434, 1.618, 16.504], [-4.322, 0.84, 17.593], [-5.821, 4.074, 17.662], [-1.869, 5.724, 17.689], [-8.56, 2.72, 17.75], [-10.376, 0.782, 17.797], [-7.913, 5.713, 17.902], [-2.58, 2.832, 17.878], [-12.6, 3.765, 17.906], [-11.84, 5.61, 19.71], [-5.573, 5.683, 19.747], [-1.099, 1.601, 19.679], [-7.237, 1.755, 19.739], [-3.093, 4.713, 19.739], [-9.37, 4.524, 19.672], [-11.118, 2.605, 19.747], [-4.795, 2.72, 19.706], [-2.432, 2.824, 21.591], [-8.747, 2.731, 21.619], [-10.46, 0.751, 21.672], [-4.121, 0.866, 21.592], [-12.507, 3.828, 21.619], [-6.235, 3.773, 21.608], [-1.658, 5.768, 21.679], [-7.967, 5.725, 21.572], [-11.894, 5.632, 23.67], [-5.574, 5.628, 23.426], [-1.105, 1.684, 23.575], [-7.251, 1.688, 23.484], [-3.071, 4.654, 23.57], [-9.423, 4.603, 23.452], [-11.118, 2.644, 23.466], [-4.763, 2.693, 23.516]]}}, {"contact_face": "(111)", "contact_strains_percent": [3.4, -5.9], "area_angstrom2": 49.3, "formula": "As12Au18Ga44Sb14", "electron_barrier_eV": 0.32, "hole_barrier_eV": 0.09, "interface_energy_J_per_m2": 0.55, "k_mesh": [4, 4, 1], "largest_force_eV_per_angstrom": 0.082, "relaxation_settled": true, "thickest_mixed_layer_angstrom": 0.0, "contact_atoms": 36, "contact_atoms_over_3.6_angstrom_from_the_semiconductors": 26, "structure_from_the_learned_potential": {"lattice_angstrom": [[4.176, 5.905, 0.0], [-4.176, 5.905, 0.0], [0.394, -0.895, 41.295]], "species": ["Ga", "Au", "Au", "Au", "Ga", "Au", "Au", "Ga", "Ga", "Ga", "Sb", "Ga", "Sb", "As", "As", "Ga", "Ga", "Ga", "Ga", "Sb", "Sb", "As", "Ga", "As", "Ga", "Ga", "Sb", "Ga", "Sb", "As", "Ga", "As", "Ga", "Ga", "Sb", "Ga", "Sb", "As", "Ga", "As", "Ga", "Ga", "Sb", "Ga", "Sb", "As", "As", "Ga", "Ga", "Ga", "Ga", "Sb", "Sb", "As", "As", "Ga", "Ga", "Ga", "Sb", "Ga", "Sb", "Ga", "Ga", "Au", "Au", "Ga", "Au", "Au", "Au", "Ga", "Ga", "Ga", "Au", "Ga", "Au", "Au", "Ga", "Au", "Ga", "Ga", "Au", "Ga", "Au", "Au", "Ga", "Au", "Ga", "Ga"], "cartesian_positions_angstrom": [[-0.465, 4.684, -16.298], [-0.519, 2.013, -16.507], [-2.083, 6.71, -15.255], [-0.649, 9.472, -15.081], [1.806, 5.565, -14.504], [2.003, 8.093, -14.134], [-0.462, 4.566, -13.735], [1.45, 2.82, -13.701], [-3.077, 4.725, -13.556], [-0.062, 5.751, -11.515], [2.108, 7.288, -11.591], [0.104, 11.672, -11.459], [-2.081, 7.504, -11.439], [-0.034, 4.456, -9.378], [0.035, 10.343, -9.365], [2.099, 8.93, -9.463], [-2.093, 9.055, -9.367], [-0.014, 5.815, -7.298], [0.018, 11.717, -7.297], [2.092, 7.373, -7.333], [-2.087, 7.411, -7.314], [0.0, 10.334, -5.22], [2.088, 3.055, -5.22], [0.0, 4.429, -5.22], [-2.088, 3.055, -5.22], [0.0, 11.708, -3.132], [-2.088, 7.381, -3.132], [0.0, 5.803, -3.132], [2.088, 7.381, -3.132], [0.0, 10.334, -1.044], [2.088, 3.055, -1.044], [0.0, 4.429, -1.044], [-2.088, 3.055, -1.044], [0.0, 11.708, 1.044], [-2.088, 7.381, 1.044], [0.0, 5.803, 1.044], [2.088, 7.381, 1.044], [0.0, 10.334, 3.132], [2.088, 3.055, 3.132], [0.0, 4.429, 3.132], [-2.088, 3.055, 3.132], [0.0, 11.708, 5.22], [-2.088, 7.381, 5.22], [0.0, 5.803, 5.22], [2.088, 7.381, 5.22], [0.003, 10.315, 7.274], [-0.005, 4.437, 7.318], [2.095, 8.954, 7.31], [-2.096, 8.955, 7.321], [0.013, 11.691, 9.335], [-0.017, 5.823, 9.414], [2.102, 7.362, 9.388], [-2.107, 7.405, 9.436], [0.02, 10.288, 11.368], [-0.039, 4.483, 11.526], [2.109, 8.936, 11.486], [-2.127, 9.015, 11.532], [0.106, 11.64, 13.406], [2.167, 7.33, 13.568], [-0.008, 5.82, 13.671], [-2.12, 7.496, 13.68], [0.391, 10.417, 15.574], [0.789, 2.626, 15.874], [2.332, 8.619, 15.902], [-0.177, 5.126, 16.088], [0.008, 7.644, 16.504], [2.637, 3.885, 17.178], [-0.096, 0.583, 17.338], [-1.623, 5.492, 18.66], [2.333, 8.778, 18.402], [-2.658, 7.957, 18.762], [0.92, 5.159, 18.607], [-0.056, 7.954, 19.184], [0.094, 10.585, 19.226], [2.506, 6.635, 20.03], [-0.138, 3.218, 20.369], [-1.821, 5.362, 21.249], [-1.763, 7.998, 21.567], [1.506, 4.738, 21.602], [0.829, 7.788, 21.722], [-0.078, 10.468, 21.832], [-0.018, 1.278, 22.187], [2.476, 9.271, 22.984], [-0.133, 5.882, 23.319], [-1.866, 7.759, 24.184], [2.368, 4.499, 24.158], [1.475, 7.358, 24.705], [0.779, 10.404, 24.617]]}, "structure_relaxed_in_r2scan": {"lattice_angstrom": [[4.176, 5.905, 0.0], [-4.176, 5.905, 0.0], [0.402, -0.952, 41.344]], "species": ["Ga", "Au", "Au", "Au", "Ga", "Au", "Au", "Ga", "Ga", "Ga", "Sb", "Ga", "Sb", "As", "As", "Ga", "Ga", "Ga", "Ga", "Sb", "Sb", "As", "Ga", "As", "Ga", "Ga", "Sb", "Ga", "Sb", "As", "Ga", "As", "Ga", "Ga", "Sb", "Ga", "Sb", "As", "Ga", "As", "Ga", "Ga", "Sb", "Ga", "Sb", "As", "As", "Ga", "Ga", "Ga", "Ga", "Sb", "Sb", "As", "As", "Ga", "Ga", "Ga", "Sb", "Ga", "Sb", "Ga", "Ga", "Au", "Au", "Ga", "Au", "Au", "Au", "Ga", "Ga", "Ga", "Au", "Ga", "Au", "Au", "Ga", "Au", "Ga", "Ga", "Au", "Ga", "Au", "Au", "Ga", "Au", "Ga", "Ga"], "cartesian_positions_angstrom": [[-0.453, 4.803, -16.276], [-0.517, 2.126, -16.502], [-2.034, 6.745, -15.245], [-0.659, 9.51, -15.063], [1.774, 5.561, -14.453], [2.119, 8.061, -14.117], [-0.476, 4.494, -13.704], [1.448, 2.801, -13.657], [-3.078, 4.721, -13.534], [-0.077, 5.725, -11.503], [2.088, 7.25, -11.577], [0.088, 11.645, -11.439], [-2.099, 7.477, -11.42], [-0.045, 4.441, -9.362], [0.034, 10.332, -9.341], [2.09, 8.921, -9.464], [-2.098, 9.056, -9.348], [-0.016, 5.809, -7.29], [0.016, 11.712, -7.285], [2.09, 7.37, -7.342], [-2.089, 7.405, -7.313], [0.0, 10.334, -5.22], [2.088, 3.055, -5.22], [0.0, 4.429, -5.22], [-2.088, 3.055, -5.22], [0.0, 11.708, -3.132], [-2.088, 7.381, -3.132], [0.0, 5.803, -3.132], [2.088, 7.381, -3.132], [0.0, 10.334, -1.044], [2.088, 3.055, -1.044], [0.0, 4.429, -1.044], [-2.088, 3.055, -1.044], [0.0, 11.708, 1.044], [-2.088, 7.381, 1.044], [0.0, 5.803, 1.044], [2.088, 7.381, 1.044], [0.0, 10.334, 3.132], [2.088, 3.055, 3.132], [0.0, 4.429, 3.132], [-2.088, 3.055, 3.132], [0.0, 11.708, 5.22], [-2.088, 7.381, 5.22], [0.0, 5.803, 5.22], [2.088, 7.381, 5.22], [0.001, 10.32, 7.266], [-0.008, 4.439, 7.32], [2.09, 8.949, 7.31], [-2.096, 8.953, 7.321], [0.011, 11.694, 9.316], [-0.021, 5.818, 9.418], [2.098, 7.36, 9.391], [-2.108, 7.404, 9.433], [0.014, 10.285, 11.336], [-0.054, 4.474, 11.534], [2.096, 8.923, 11.483], [-2.132, 9.027, 11.506], [0.106, 11.635, 13.369], [2.156, 7.3, 13.56], [-0.039, 5.845, 13.67], [-2.142, 7.504, 13.645], [0.425, 10.45, 15.529], [0.802, 2.642, 15.83], [2.357, 8.691, 15.836], [-0.26, 5.144, 16.103], [0.068, 7.642, 16.442], [2.673, 3.873, 17.136], [-0.182, 0.578, 17.288], [-1.592, 5.474, 18.728], [2.34, 8.764, 18.362], [-2.638, 7.91, 18.578], [0.96, 5.16, 18.608], [-0.051, 7.938, 19.166], [0.102, 10.571, 19.194], [2.503, 6.626, 20.063], [-0.093, 3.16, 20.321], [-1.846, 5.387, 21.3], [-1.746, 8.007, 21.569], [1.52, 4.701, 21.603], [0.841, 7.818, 21.744], [-0.076, 10.456, 21.862], [-0.008, 1.278, 22.205], [2.476, 9.295, 23.06], [-0.11, 5.883, 23.295], [-1.832, 7.759, 24.235], [2.366, 4.533, 24.205], [1.47, 7.34, 24.767], [0.761, 10.439, 24.755]]}}, {"contact_face": "(111)", "contact_strains_percent": [2.8, -5.3], "area_angstrom2": 98.6, "formula": "As24Au38Ga92Sb28", "electron_barrier_eV": 0.27, "hole_barrier_eV": 0.14, "interface_energy_J_per_m2": 0.54, "k_mesh": [4, 2, 1], "largest_force_eV_per_angstrom": 0.066, "relaxation_settled": true, "thickest_mixed_layer_angstrom": 0.0, "contact_atoms": 78, "contact_atoms_over_3.6_angstrom_from_the_semiconductors": 56, "structure_from_the_learned_potential": {"lattice_angstrom": [[-4.176, 5.905, 0.0], [-12.527, -5.905, 0.0], [0.581, -0.574, 42.03]], "species": ["Ga", "Ga", "Au", "Ga", "Au", "Ga", "Au", "Au", "Au", "Au", "Ga", "Ga", "Ga", "Ga", "Au", "Ga", "Ga", "Au", "Au", "Au", "Ga", "Ga", "Au", "Au", "Ga", "Sb", "Sb", "Ga", "Sb", "Sb", "Ga", "Ga", "As", "As", "As", "Ga", "Ga", "Ga", "As", "Ga", "Ga", "Ga", "Ga", "Ga", "Sb", "Sb", "Sb", "Sb", "As", "Ga", "As", "Ga", "As", "Ga", "As", "Ga", "Ga", "Sb", "Ga", "Sb", "Ga", "Sb", "Ga", "Sb", "As", "Ga", "As", "Ga", "As", "Ga", "As", "Ga", "Ga", "Sb", "Ga", "Sb", "Ga", "Sb", "Ga", "Sb", "As", "Ga", "As", "Ga", "As", "Ga", "As", "Ga", "Ga", "Sb", "Ga", "Sb", "Ga", "Sb", "Ga", "Sb", "As", "As", "As", "As", "Ga", "Ga", "Ga", "Ga", "Ga", "Ga", "Ga", "Ga", "Sb", "Sb", "Sb", "Sb", "As", "As", "As", "As", "Ga", "Ga", "Ga", "Ga", "Ga", "Ga", "Sb", "Ga", "Ga", "Sb", "Sb", "Sb", "Ga", "Ga", "Ga", "Ga", "Au", "Ga", "Ga", "Ga", "Au", "Ga", "Au", "Au", "Au", "Au", "Au", "Au", "Au", "Ga", "Au", "Ga", "Ga", "Ga", "Au", "Au", "Ga", "Ga", "Ga", "Ga", "Au", "Au", "Au", "Au", "Ga", "Ga", "Au", "Au", "Ga", "Ga", "Ga", "Ga", "Au", "Au", "Ga", "Ga", "Au", "Au", "Au", "Au", "Ga", "Ga", "Au", "Au", "Ga", "Ga"], "cartesian_positions_angstrom": [[-7.069, 1.913, -16.963], [-13.398, -0.98, -16.933], [-12.601, 1.473, -17.284], [-4.489, -0.677, -16.708], [-6.285, 4.332, -17.435], [-10.752, -3.431, -16.626], [-6.654, -2.208, -15.788], [-2.268, 3.103, -15.733], [-8.567, 0.286, -15.64], [-0.31, 0.877, -15.62], [-4.223, 1.652, -14.779], [-10.536, -1.044, -14.681], [-12.435, 1.734, -14.661], [-15.507, -0.619, -14.158], [-6.77, 2.302, -14.226], [-6.112, 4.889, -14.824], [-9.349, 2.45, -14.07], [-10.793, -3.625, -14.039], [-4.344, -0.891, -14.074], [-12.956, -0.762, -14.017], [-6.816, -0.371, -13.793], [-13.372, -3.288, -13.638], [-8.605, -2.006, -13.139], [-4.587, 3.726, -13.017], [-4.23, -0.121, -11.64], [-10.418, 1.553, -11.689], [-2.063, 1.481, -11.554], [-12.564, -0.05, -11.563], [-6.245, 1.635, -11.509], [-10.553, -4.442, -11.479], [-8.373, -0.132, -11.381], [-4.248, 5.637, -11.325], [-4.178, -1.399, -9.451], [-12.519, -1.411, -9.442], [-8.335, -1.488, -9.331], [-10.397, 3.072, -9.491], [-10.465, -2.798, -9.412], [-2.034, 3.048, -9.427], [-4.158, 4.369, -9.245], [-6.307, 3.116, -9.334], [-12.522, -0.076, -7.317], [-4.176, -0.082, -7.318], [-8.364, -0.107, -7.279], [-4.16, 5.818, -7.256], [-10.426, 1.501, -7.361], [-10.439, -4.407, -7.325], [-2.07, 1.48, -7.319], [-6.284, 1.467, -7.301], [-12.527, -1.476, -5.22], [-14.615, -2.85, -5.22], [-8.351, -1.476, -5.22], [-10.439, -2.85, -5.22], [-4.176, -1.476, -5.22], [-6.264, -2.85, -5.22], [-4.176, 4.429, -5.22], [-6.264, 3.055, -5.22], [-12.527, -0.103, -3.132], [-2.088, 1.476, -3.132], [-8.351, -0.103, -3.132], [-10.439, -4.429, -3.132], [-4.176, -0.103, -3.132], [-10.439, 1.476, -3.132], [-4.176, 5.803, -3.132], [-6.264, 1.476, -3.132], [-12.527, -1.476, -1.044], [-14.615, -2.85, -1.044], [-8.351, -1.476, -1.044], [-10.439, -2.85, -1.044], [-4.176, -1.476, -1.044], [-6.264, -2.85, -1.044], [-4.176, 4.429, -1.044], [-6.264, 3.055, -1.044], [-12.527, -0.103, 1.044], [-2.088, 1.476, 1.044], [-8.351, -0.103, 1.044], [-10.439, -4.429, 1.044], [-4.176, -0.103, 1.044], [-10.439, 1.476, 1.044], [-4.176, 5.803, 1.044], [-6.264, 1.476, 1.044], [-12.527, -1.476, 3.132], [-14.615, -2.85, 3.132], [-8.351, -1.476, 3.132], [-10.439, -2.85, 3.132], [-4.176, -1.476, 3.132], [-6.264, -2.85, 3.132], [-4.176, 4.429, 3.132], [-6.264, 3.055, 3.132], [-12.527, -0.103, 5.22], [-2.088, 1.476, 5.22], [-8.351, -0.103, 5.22], [-10.439, -4.429, 5.22], [-4.176, -0.103, 5.22], [-10.439, 1.476, 5.22], [-4.176, 5.803, 5.22], [-6.264, 1.476, 5.22], [-8.351, -1.493, 7.272], [-12.526, -1.485, 7.298], [-4.176, -1.479, 7.296], [-4.184, 4.43, 7.3], [-6.264, 3.053, 7.307], [-10.437, 3.041, 7.324], [-10.442, -2.866, 7.32], [-2.093, 3.05, 7.325], [-8.352, -0.108, 9.322], [-12.524, -0.117, 9.381], [-4.173, -0.092, 9.364], [-4.202, 5.814, 9.374], [-10.435, 1.469, 9.434], [-6.265, 1.479, 9.399], [-10.446, -4.455, 9.413], [-2.102, 1.506, 9.452], [-8.365, -1.521, 11.344], [-12.522, -1.488, 11.459], [-4.165, -1.455, 11.441], [-4.193, 4.494, 11.482], [-6.259, 3.119, 11.46], [-10.448, -2.865, 11.498], [-10.424, 3.06, 11.54], [-2.114, 3.083, 11.578], [-8.393, -0.202, 13.391], [-12.502, -0.159, 13.539], [-6.293, 1.379, 13.43], [-4.132, -0.141, 13.546], [-4.281, 5.895, 13.554], [-10.419, 1.486, 13.685], [-10.414, -4.43, 13.655], [-2.182, 1.648, 13.803], [-8.211, -1.672, 15.372], [-12.477, -1.269, 15.778], [-4.288, -1.39, 15.749], [-4.611, 4.837, 15.826], [-10.369, 2.615, 16.15], [-6.3, 1.769, 15.995], [-9.631, -3.627, 16.17], [-2.286, 3.029, 16.274], [-14.858, -0.18, 16.484], [-8.902, 0.596, 16.811], [-12.378, -3.71, 16.647], [-6.414, -0.558, 16.922], [-6.465, 3.923, 17.25], [-10.422, -1.413, 17.397], [-12.331, 0.772, 17.694], [-4.243, 1.904, 17.551], [-0.034, 0.467, 19.051], [-8.089, 2.453, 18.657], [-6.298, -2.491, 19.053], [-14.382, -0.664, 18.936], [-8.858, -2.816, 19.031], [-2.583, 0.179, 18.54], [-8.143, -0.207, 19.379], [-1.889, 2.649, 19.279], [-11.776, -2.858, 19.147], [-5.436, 0.176, 19.203], [-10.462, 0.839, 19.478], [-4.266, 3.802, 19.444], [-12.372, -0.669, 20.512], [-6.148, 2.313, 20.458], [-3.848, -1.399, 20.425], [-10.2, -4.403, 20.634], [-10.04, 3.061, 21.604], [-3.842, 5.997, 21.651], [-8.219, -1.835, 21.888], [-1.948, 1.187, 22.0], [-7.378, 0.635, 22.025], [-13.69, -2.251, 22.108], [-10.827, -2.217, 21.975], [-4.509, 0.721, 21.907], [-10.038, 0.403, 22.101], [-3.8, 3.361, 22.131], [-12.401, 1.457, 22.25], [-6.16, 4.458, 22.14], [-14.436, -0.084, 23.374], [-8.112, 2.81, 23.276], [-5.835, -0.83, 23.628], [-12.125, -3.75, 23.719], [-7.873, -2.344, 24.456], [-1.525, 0.476, 24.508], [-10.252, -1.426, 24.556], [-3.925, 1.414, 24.549], [-9.421, 1.115, 24.74], [-3.176, 4.094, 24.845]]}, "structure_relaxed_in_r2scan": {"lattice_angstrom": [[-4.176, 5.905, 0.0], [-12.527, -5.905, 0.0], [0.607, -0.664, 42.054]], "species": ["Ga", "Ga", "Au", "Ga", "Au", "Ga", "Au", "Au", "Au", "Au", "Ga", "Ga", "Ga", "Ga", "Au", "Ga", "Ga", "Au", "Au", "Au", "Ga", "Ga", "Au", "Au", "Ga", "Sb", "Sb", "Ga", "Sb", "Sb", "Ga", "Ga", "As", "As", "As", "Ga", "Ga", "Ga", "As", "Ga", "Ga", "Ga", "Ga", "Ga", "Sb", "Sb", "Sb", "Sb", "As", "Ga", "As", "Ga", "As", "Ga", "As", "Ga", "Ga", "Sb", "Ga", "Sb", "Ga", "Sb", "Ga", "Sb", "As", "Ga", "As", "Ga", "As", "Ga", "As", "Ga", "Ga", "Sb", "Ga", "Sb", "Ga", "Sb", "Ga", "Sb", "As", "Ga", "As", "Ga", "As", "Ga", "As", "Ga", "Ga", "Sb", "Ga", "Sb", "Ga", "Sb", "Ga", "Sb", "As", "As", "As", "As", "Ga", "Ga", "Ga", "Ga", "Ga", "Ga", "Ga", "Ga", "Sb", "Sb", "Sb", "Sb", "As", "As", "As", "As", "Ga", "Ga", "Ga", "Ga", "Ga", "Ga", "Sb", "Ga", "Ga", "Sb", "Sb", "Sb", "Ga", "Ga", "Ga", "Ga", "Au", "Ga", "Ga", "Ga", "Au", "Ga", "Au", "Au", "Au", "Au", "Au", "Au", "Au", "Ga", "Au", "Ga", "Ga", "Ga", "Au", "Au", "Ga", "Ga", "Ga", "Ga", "Au", "Au", "Au", "Au", "Ga", "Ga", "Au", "Au", "Ga", "Ga", "Ga", "Ga", "Au", "Au", "Ga", "Ga", "Au", "Au", "Au", "Au", "Ga", "Ga", "Au", "Au", "Ga", "Ga"], "cartesian_positions_angstrom": [[-7.14, 1.955, -17.028], [-13.473, -1.006, -17.027], [-12.65, 1.461, -17.24], [-4.52, -0.582, -16.756], [-6.34, 4.38, -17.47], [-10.808, -3.414, -16.658], [-6.632, -2.157, -15.807], [-2.305, 3.14, -15.671], [-8.542, 0.308, -15.622], [-0.38, 0.876, -15.598], [-4.248, 1.616, -14.807], [-10.504, -1.088, -14.723], [-12.326, 1.741, -14.593], [-15.475, -0.568, -14.153], [-6.754, 2.303, -14.214], [-6.131, 4.87, -14.785], [-9.358, 2.429, -14.065], [-10.754, -3.679, -14.046], [-4.372, -0.921, -14.076], [-12.906, -0.753, -14.002], [-6.851, -0.376, -13.773], [-13.374, -3.28, -13.626], [-8.655, -2.004, -13.079], [-4.541, 3.724, -13.045], [-4.214, -0.102, -11.648], [-10.391, 1.552, -11.677], [-2.026, 1.456, -11.546], [-12.533, -0.049, -11.543], [-6.254, 1.609, -11.493], [-10.541, -4.482, -11.457], [-8.348, -0.147, -11.336], [-4.224, 5.593, -11.324], [-4.176, -1.388, -9.444], [-12.515, -1.421, -9.429], [-8.328, -1.504, -9.296], [-10.386, 3.073, -9.484], [-10.458, -2.801, -9.418], [-2.029, 3.034, -9.426], [-4.152, 4.349, -9.232], [-6.311, 3.122, -9.342], [-12.52, -0.081, -7.312], [-4.179, -0.082, -7.313], [-8.361, -0.105, -7.264], [-4.157, 5.813, -7.255], [-10.427, 1.499, -7.36], [-10.439, -4.407, -7.333], [-2.069, 1.476, -7.319], [-6.288, 1.475, -7.31], [-12.527, -1.476, -5.22], [-14.615, -2.85, -5.22], [-8.351, -1.476, -5.22], [-10.439, -2.85, -5.22], [-4.176, -1.476, -5.22], [-6.264, -2.85, -5.22], [-4.176, 4.429, -5.22], [-6.264, 3.055, -5.22], [-12.527, -0.103, -3.132], [-2.088, 1.476, -3.132], [-8.351, -0.103, -3.132], [-10.439, -4.429, -3.132], [-4.176, -0.103, -3.132], [-10.439, 1.476, -3.132], [-4.176, 5.803, -3.132], [-6.264, 1.476, -3.132], [-12.527, -1.476, -1.044], [-14.615, -2.85, -1.044], [-8.351, -1.476, -1.044], [-10.439, -2.85, -1.044], [-4.176, -1.476, -1.044], [-6.264, -2.85, -1.044], [-4.176, 4.429, -1.044], [-6.264, 3.055, -1.044], [-12.527, -0.103, 1.044], [-2.088, 1.476, 1.044], [-8.351, -0.103, 1.044], [-10.439, -4.429, 1.044], [-4.176, -0.103, 1.044], [-10.439, 1.476, 1.044], [-4.176, 5.803, 1.044], [-6.264, 1.476, 1.044], [-12.527, -1.476, 3.132], [-14.615, -2.85, 3.132], [-8.351, -1.476, 3.132], [-10.439, -2.85, 3.132], [-4.176, -1.476, 3.132], [-6.264, -2.85, 3.132], [-4.176, 4.429, 3.132], [-6.264, 3.055, 3.132], [-12.527, -0.103, 5.22], [-2.088, 1.476, 5.22], [-8.351, -0.103, 5.22], [-10.439, -4.429, 5.22], [-4.176, -0.103, 5.22], [-10.439, 1.476, 5.22], [-4.176, 5.803, 5.22], [-6.264, 1.476, 5.22], [-8.354, -1.49, 7.27], [-12.53, -1.48, 7.3], [-4.179, -1.478, 7.295], [-4.188, 4.433, 7.294], [-6.266, 3.051, 7.31], [-10.438, 3.042, 7.325], [-10.441, -2.864, 7.327], [-2.095, 3.054, 7.324], [-8.364, -0.103, 9.312], [-12.527, -0.11, 9.379], [-4.182, -0.087, 9.36], [-4.208, 5.824, 9.357], [-10.444, 1.477, 9.435], [-6.276, 1.483, 9.406], [-10.452, -4.448, 9.43], [-2.112, 1.512, 9.447], [-8.38, -1.509, 11.332], [-12.532, -1.49, 11.449], [-4.174, -1.454, 11.431], [-4.209, 4.505, 11.455], [-6.262, 3.123, 11.461], [-10.456, -2.86, 11.525], [-10.439, 3.08, 11.528], [-2.129, 3.106, 11.555], [-8.399, -0.17, 13.369], [-12.509, -0.178, 13.543], [-6.297, 1.416, 13.452], [-4.146, -0.128, 13.526], [-4.321, 5.869, 13.545], [-10.441, 1.487, 13.635], [-10.432, -4.463, 13.672], [-2.198, 1.657, 13.764], [-8.179, -1.661, 15.322], [-12.454, -1.239, 15.809], [-4.272, -1.386, 15.732], [-4.527, 4.796, 15.824], [-10.342, 2.63, 16.077], [-6.308, 1.78, 16.03], [-9.634, -3.548, 16.174], [-2.241, 3.054, 16.145], [-14.827, -0.109, 16.501], [-8.879, 0.596, 16.734], [-12.375, -3.678, 16.7], [-6.413, -0.574, 16.921], [-6.43, 3.979, 17.268], [-10.418, -1.348, 17.466], [-12.308, 0.832, 17.679], [-4.183, 1.976, 17.493], [-0.054, 0.49, 19.1], [-8.075, 2.398, 18.61], [-6.27, -2.521, 19.03], [-14.409, -0.597, 18.954], [-8.84, -2.827, 18.995], [-2.57, 0.26, 18.5], [-8.096, -0.256, 19.42], [-1.849, 2.702, 19.302], [-11.735, -2.873, 19.169], [-5.418, 0.203, 19.142], [-10.422, 0.785, 19.468], [-4.229, 3.807, 19.433], [-12.407, -0.676, 20.528], [-6.146, 2.32, 20.409], [-3.813, -1.378, 20.319], [-10.161, -4.366, 20.699], [-10.04, 3.082, 21.58], [-3.855, 5.933, 21.681], [-8.237, -1.859, 21.972], [-1.975, 1.15, 21.987], [-7.372, 0.627, 21.984], [-13.712, -2.283, 22.117], [-10.841, -2.169, 21.985], [-4.524, 0.708, 21.842], [-10.01, 0.414, 22.144], [-3.816, 3.327, 22.158], [-12.383, 1.426, 22.309], [-6.19, 4.418, 22.115], [-14.443, -0.135, 23.43], [-8.178, 2.748, 23.328], [-5.815, -0.844, 23.556], [-12.116, -3.824, 23.625], [-7.867, -2.374, 24.536], [-1.554, 0.471, 24.534], [-10.284, -1.513, 24.577], [-3.964, 1.392, 24.548], [-9.441, 1.011, 24.83], [-3.202, 4.024, 24.909]]}}, {"contact_face": "(010)", "contact_strains_percent": [1.1, -7.0], "area_angstrom2": 74.0, "formula": "As18Au32Ga69Sb21", "electron_barrier_eV": 0.22, "hole_barrier_eV": 0.19, "interface_energy_J_per_m2": 0.62, "k_mesh": [4, 2, 1], "largest_force_eV_per_angstrom": 0.055, "relaxation_settled": true, "thickest_mixed_layer_angstrom": 0.0, "contact_atoms": 62, "contact_atoms_over_3.6_angstrom_from_the_semiconductors": 48, "structure_from_the_learned_potential": {"lattice_angstrom": [[0.0, 5.905, 0.0], [-12.527, 0.0, 0.0], [0.389, -2.969, 42.851]], "species": ["Ga", "Au", "Ga", "Ga", "Au", "Au", "Au", "Ga", "Ga", "Au", "Au", "Ga", "Au", "Au", "Ga", "Ga", "Sb", "Ga", "Sb", "Ga", "Sb", "As", "As", "As", "Ga", "Ga", "Ga", "Ga", "Ga", "Ga", "Sb", "Sb", "Sb", "As", "Ga", "As", "Ga", "As", "Ga", "Ga", "Sb", "Ga", "Sb", "Ga", "Sb", "As", "Ga", "As", "Ga", "As", "Ga", "Ga", "Sb", "Ga", "Sb", "Ga", "Sb", "As", "Ga", "As", "Ga", "As", "Ga", "Ga", "Sb", "Ga", "Sb", "Ga", "Sb", "As", "As", "As", "Ga", "Ga", "Ga", "Ga", "Ga", "Ga", "Sb", "Sb", "Sb", "As", "Ga", "As", "Ga", "As", "Ga", "Ga", "Sb", "Ga", "Sb", "Sb", "Ga", "Au", "Au", "Ga", "Ga", "Au", "Au", "Ga", "Ga", "Au", "Ga", "Au", "Au", "Ga", "Au", "Ga", "Ga", "Ga", "Au", "Au", "Ga", "Ga", "Au", "Au", "Au", "Au", "Ga", "Ga", "Au", "Au", "Ga", "Ga", "Ga", "Ga", "Au", "Au", "Ga", "Ga", "Au", "Au", "Au", "Au", "Ga", "Ga", "Au", "Au", "Ga", "Ga"], "cartesian_positions_angstrom": [[-6.86, 3.786, -15.513], [-1.742, 1.523, -15.717], [-0.742, 3.901, -15.67], [-3.744, 5.733, -15.596], [-4.767, 2.235, -15.538], [-11.295, 2.207, -15.55], [-8.278, 1.547, -15.451], [-10.27, 5.713, -15.49], [-6.255, 0.874, -13.941], [-8.24, 5.059, -13.748], [-1.842, 5.246, -13.777], [-2.879, 2.867, -13.742], [-4.968, 4.463, -13.624], [-11.658, 4.43, -13.668], [-9.569, 2.926, -13.628], [-12.479, 5.768, -11.673], [-2.172, 1.419, -11.604], [-4.298, 5.692, -11.463], [-10.379, 1.518, -11.519], [-8.283, 5.84, -11.31], [-6.228, 1.583, -11.396], [-0.007, 4.476, -9.473], [-4.135, 4.426, -9.345], [-8.366, 4.43, -9.309], [-2.064, 3.042, -9.458], [-10.463, 3.082, -9.421], [-6.244, 3.152, -9.32], [-0.004, 5.786, -7.326], [-4.147, 5.818, -7.287], [-8.37, 5.832, -7.272], [-2.064, 1.49, -7.331], [-10.465, 1.492, -7.324], [-6.255, 1.468, -7.309], [-8.351, 4.429, -5.22], [-10.439, 3.055, -5.22], [-4.176, 4.429, -5.22], [-6.264, 3.055, -5.22], [-12.527, 4.429, -5.22], [-2.088, 3.055, -5.22], [-8.351, 5.803, -3.132], [-10.439, 1.476, -3.132], [-4.176, 5.803, -3.132], [-6.264, 1.476, -3.132], [-12.527, 5.803, -3.132], [-2.088, 1.476, -3.132], [-8.351, 4.429, -1.044], [-10.439, 3.055, -1.044], [-4.176, 4.429, -1.044], [-6.264, 3.055, -1.044], [-12.527, 4.429, -1.044], [-2.088, 3.055, -1.044], [-8.351, 5.803, 1.044], [-10.439, 1.476, 1.044], [-4.176, 5.803, 1.044], [-6.264, 1.476, 1.044], [-12.527, 5.803, 1.044], [-2.088, 1.476, 1.044], [-8.351, 4.429, 3.132], [-10.439, 3.055, 3.132], [-4.176, 4.429, 3.132], [-6.264, 3.055, 3.132], [-12.527, 4.429, 3.132], [-2.088, 3.055, 3.132], [-8.351, 5.803, 5.22], [-10.439, 1.476, 5.22], [-4.176, 5.803, 5.22], [-6.264, 1.476, 5.22], [-12.527, 5.803, 5.22], [-2.088, 1.476, 5.22], [-4.173, 4.419, 7.288], [-8.361, 4.424, 7.298], [-0.0, 4.431, 7.315], [-6.27, 3.052, 7.309], [-2.078, 3.049, 7.311], [-10.449, 3.05, 7.316], [-4.163, 5.82, 9.344], [-8.382, 5.809, 9.371], [0.0, 5.785, 9.421], [-6.274, 1.46, 9.391], [-2.07, 1.485, 9.412], [-10.463, 1.484, 9.424], [-4.166, 4.423, 11.388], [-6.284, 3.136, 11.406], [-8.391, 4.416, 11.432], [-2.071, 3.074, 11.506], [0.002, 4.467, 11.558], [-10.464, 3.033, 11.55], [-4.252, 5.835, 13.384], [-6.3, 1.579, 13.497], [-8.228, 5.682, 13.544], [-2.152, 1.508, 13.606], [-10.36, 1.4, 13.694], [-0.06, 5.756, 13.75], [-0.865, 4.387, 15.729], [-7.565, 4.439, 15.701], [-2.981, 2.919, 15.704], [-9.663, 2.854, 15.829], [-10.694, 5.232, 15.857], [-4.322, 5.043, 15.819], [-6.297, 0.861, 16.048], [-2.261, 5.685, 17.538], [-4.245, 1.523, 17.527], [-8.798, 5.709, 17.672], [-1.246, 2.187, 17.626], [-7.784, 2.221, 17.633], [-11.801, 3.885, 17.75], [-10.8, 1.504, 17.803], [-5.676, 3.757, 17.595], [-9.578, 2.793, 19.708], [-3.339, 2.801, 19.549], [-10.697, 5.162, 19.703], [-4.471, 5.187, 19.43], [-6.493, 0.968, 19.521], [-0.192, 0.919, 19.6], [-7.565, 4.454, 19.58], [-1.305, 4.452, 19.616], [-4.598, 1.492, 21.422], [-10.756, 1.473, 21.583], [-8.703, 5.716, 21.558], [-2.587, 5.745, 21.447], [-7.628, 2.226, 21.552], [-1.441, 2.203, 21.45], [-5.627, 3.922, 21.416], [-11.904, 3.835, 21.575], [-9.575, 2.799, 23.48], [-3.457, 2.766, 23.377], [-10.725, 5.157, 23.478], [-4.534, 5.181, 23.387], [-6.53, 0.972, 23.521], [-0.261, 0.885, 23.353], [-7.558, 4.443, 23.517], [-1.404, 4.424, 23.35], [-4.594, 1.503, 25.358], [-10.862, 1.501, 25.304], [-8.826, 5.755, 25.382], [-2.584, 5.744, 25.227], [-7.691, 2.231, 25.504], [-1.466, 2.207, 25.23], [-5.664, 3.921, 25.42], [-11.971, 3.871, 25.329]]}, "structure_relaxed_in_r2scan": {"lattice_angstrom": [[0.0, 5.905, 0.0], [-12.527, 0.0, 0.0], [0.407, -2.961, 42.729]], "species": ["Ga", "Au", "Ga", "Ga", "Au", "Au", "Au", "Ga", "Ga", "Au", "Au", "Ga", "Au", "Au", "Ga", "Ga", "Sb", "Ga", "Sb", "Ga", "Sb", "As", "As", "As", "Ga", "Ga", "Ga", "Ga", "Ga", "Ga", "Sb", "Sb", "Sb", "As", "Ga", "As", "Ga", "As", "Ga", "Ga", "Sb", "Ga", "Sb", "Ga", "Sb", "As", "Ga", "As", "Ga", "As", "Ga", "Ga", "Sb", "Ga", "Sb", "Ga", "Sb", "As", "Ga", "As", "Ga", "As", "Ga", "Ga", "Sb", "Ga", "Sb", "Ga", "Sb", "As", "As", "As", "Ga", "Ga", "Ga", "Ga", "Ga", "Ga", "Sb", "Sb", "Sb", "As", "Ga", "As", "Ga", "As", "Ga", "Ga", "Sb", "Ga", "Sb", "Sb", "Ga", "Au", "Au", "Ga", "Ga", "Au", "Au", "Ga", "Ga", "Au", "Ga", "Au", "Au", "Ga", "Au", "Ga", "Ga", "Ga", "Au", "Au", "Ga", "Ga", "Au", "Au", "Au", "Au", "Ga", "Ga", "Au", "Au", "Ga", "Ga", "Ga", "Ga", "Au", "Au", "Ga", "Ga", "Au", "Au", "Au", "Au", "Ga", "Ga", "Au", "Au", "Ga", "Ga"], "cartesian_positions_angstrom": [[-6.831, 3.777, -15.475], [-1.721, 1.504, -15.719], [-0.743, 3.861, -15.68], [-3.7, 5.754, -15.604], [-4.75, 2.221, -15.516], [-11.29, 2.195, -15.546], [-8.26, 1.561, -15.42], [-10.244, 5.721, -15.476], [-6.218, 0.829, -13.929], [-8.25, 5.072, -13.734], [-1.817, 5.234, -13.77], [-2.864, 2.845, -13.743], [-4.878, 4.481, -13.625], [-11.665, 4.403, -13.672], [-9.558, 2.923, -13.627], [-12.468, 5.765, -11.68], [-2.168, 1.415, -11.602], [-4.312, 5.725, -11.444], [-10.402, 1.538, -11.525], [-8.315, 5.824, -11.292], [-6.269, 1.57, -11.386], [-0.008, 4.485, -9.474], [-4.141, 4.42, -9.356], [-8.384, 4.429, -9.29], [-2.062, 3.049, -9.463], [-10.473, 3.083, -9.417], [-6.264, 3.149, -9.315], [-0.01, 5.787, -7.326], [-4.149, 5.818, -7.294], [-8.376, 5.842, -7.264], [-2.068, 1.493, -7.339], [-10.473, 1.491, -7.324], [-6.258, 1.468, -7.307], [-8.351, 4.429, -5.22], [-10.439, 3.055, -5.22], [-4.176, 4.429, -5.22], [-6.264, 3.055, -5.22], [-12.527, 4.429, -5.22], [-2.088, 3.055, -5.22], [-8.351, 5.803, -3.132], [-10.439, 1.476, -3.132], [-4.176, 5.803, -3.132], [-6.264, 1.476, -3.132], [-12.527, 5.803, -3.132], [-2.088, 1.476, -3.132], [-8.351, 4.429, -1.044], [-10.439, 3.055, -1.044], [-4.176, 4.429, -1.044], [-6.264, 3.055, -1.044], [-12.527, 4.429, -1.044], [-2.088, 3.055, -1.044], [-8.351, 5.803, 1.044], [-10.439, 1.476, 1.044], [-4.176, 5.803, 1.044], [-6.264, 1.476, 1.044], [-12.527, 5.803, 1.044], [-2.088, 1.476, 1.044], [-8.351, 4.429, 3.132], [-10.439, 3.055, 3.132], [-4.176, 4.429, 3.132], [-6.264, 3.055, 3.132], [-12.527, 4.429, 3.132], [-2.088, 3.055, 3.132], [-8.351, 5.803, 5.22], [-10.439, 1.476, 5.22], [-4.176, 5.803, 5.22], [-6.264, 1.476, 5.22], [-12.527, 5.803, 5.22], [-2.088, 1.476, 5.22], [-4.17, 4.422, 7.289], [-8.361, 4.43, 7.304], [0.003, 4.435, 7.318], [-6.27, 3.054, 7.314], [-2.074, 3.05, 7.316], [-10.448, 3.051, 7.324], [-4.154, 5.828, 9.342], [-8.379, 5.81, 9.386], [0.008, 5.785, 9.43], [-6.269, 1.462, 9.4], [-2.06, 1.486, 9.422], [-10.459, 1.49, 9.441], [-4.148, 4.426, 11.383], [-6.263, 3.135, 11.416], [-8.384, 4.414, 11.452], [-2.06, 3.073, 11.521], [0.005, 4.476, 11.575], [-10.465, 3.041, 11.571], [-4.22, 5.815, 13.394], [-6.263, 1.567, 13.5], [-8.214, 5.714, 13.546], [-2.131, 1.527, 13.634], [-10.362, 1.4, 13.708], [-0.063, 5.75, 13.786], [-0.874, 4.396, 15.784], [-7.662, 4.468, 15.73], [-2.984, 2.914, 15.738], [-9.675, 2.827, 15.86], [-10.721, 5.217, 15.891], [-4.306, 5.055, 15.837], [-6.325, 0.821, 16.048], [-2.305, 5.702, 17.587], [-4.277, 1.548, 17.537], [-8.84, 5.74, 17.72], [-1.256, 2.184, 17.666], [-7.79, 2.212, 17.641], [-11.804, 3.852, 17.805], [-10.824, 1.49, 17.842], [-5.71, 3.77, 17.604], [-9.557, 2.822, 19.69], [-3.316, 2.812, 19.554], [-10.713, 5.147, 19.742], [-4.422, 5.188, 19.417], [-6.43, 0.954, 19.467], [-0.19, 0.88, 19.61], [-7.546, 4.471, 19.564], [-1.289, 4.444, 19.674], [-4.636, 1.513, 21.421], [-10.752, 1.477, 21.56], [-8.717, 5.73, 21.519], [-2.638, 5.765, 21.435], [-7.631, 2.214, 21.489], [-1.472, 2.184, 21.438], [-5.643, 3.933, 21.394], [-11.926, 3.796, 21.584], [-9.514, 2.812, 23.434], [-3.435, 2.782, 23.347], [-10.678, 5.137, 23.425], [-4.524, 5.168, 23.382], [-6.512, 0.98, 23.477], [-0.224, 0.842, 23.278], [-7.518, 4.464, 23.45], [-1.399, 4.43, 23.305], [-4.607, 1.521, 25.3], [-10.867, 1.491, 25.187], [-8.838, 5.77, 25.308], [-2.592, 5.779, 25.17], [-7.727, 2.234, 25.454], [-1.436, 2.196, 25.119], [-5.72, 3.908, 25.402], [-11.958, 3.832, 25.25]]}}], "run_times": ["structure search with the learned potential PET-MAD, 5 runs (88 to 183 atoms): 396 to 747 s each on 16 vCPUs (AMD EPYC, Intel Xeon).", "r²SCAN relaxation in our DFT code, 3 runs (88 to 140 atoms): 75 to 194 s each on 16 vCPUs (AMD EPYC).", "r²SCAN single point in our DFT code (133 atoms): 527 s on 16 vCPUs (AMD EPYC).", "r²SCAN single point in our DFT code, 2 runs (88 to 140 atoms): 154 to 155 s each on 16 vCPUs (AMD EPYC).", "r²SCAN relaxation in our DFT code (182 atoms): 160 s on 60 vCPUs (AMD EPYC).", "r²SCAN single point in our DFT code (182 atoms): 306 s on 60 vCPUs (Intel Xeon)."]}